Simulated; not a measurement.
{"material": "amorphous Zr₀.₈Y₀.₂O₁.₉ on Ge", "family": "amorphous insulators on silicon, germanium and other cubic channels", "design": {"channel": "Ge", "host": "Zr", "guest": "Y", "share": 0.2, "nitrogen": 0}, "what": "one cell of amorphous Zr₀.₈Y₀.₂O₁.₉", "formula": "Y6Zr24O57", "method": "Quenched from the melt with the learned potential PET-MAD, which also gave the vibrations, and relaxed with its cell in r²SCAN (our DFT code). The gap with vibrations is from one snapshot, so its difference from the gap at rest is noisy. A gap is at Γ. It passes over one filled level for every 20 anions, and up to as many empty ones that are spread over fewer than ten atoms. The optical permittivity is from r²SCAN in VASP.", "check_against_measurements": {"summary": "This method failed its check, against internal photoemission from one group on 12 channels and photoemission from seven groups on silicon. Between channels, a change in the insulator's conduction edge over the channel's valence edge was 0.68 eV off (root mean square), where 0.5 was allowed and predicting no change gives 0.70. A change of insulator was 0.69 eV off for electrons, against 0.64, and 0.87 for holes, against 0.92. Without silica, both were about twice as far off as predicting no change. Against internal photoemission, the conduction edges of insulators other than silica lay 0.5 eV too low on silicon, on average, and 0.5 eV too high on germanium. Barriers for holes were 0.7 eV too high on average, and Al₂O₃'s and HfO₂'s on silicon 0.9 to 2.3 eV too high. Nine of the alloy channels weren't compared, SiGe among them. The channel's gap, which the barrier for electrons subtracts, is unchecked, as are the density, the permittivity and the bonds.", "properties": {}}, "caveats": ["By our own rule, a cell is partly crystallised if its cations' strongest Bragg peak is over half a perfect crystal's. Glassy ones have 0.15 to 0.4 of it, and some lie between.", "The hybrid's gaps of these glasses can miss those of real films by about 2 eV either way. Silica's is 9.9 eV against a measured 8.9 (Afanas'ev and Stesmans, 2000)."], "quench_ps": 13.8, "partly_crystallised": false, "density_g_cm3": 5.529, "optical_permittivity_zz": 4.66, "gap_ev": {"r2scan": 4.05, "hse06": 5.121, "dielectric_dependent_pbe0": 5.554, "dielectric_dependent_pbe0_with_vibrations": 5.161}, "cations": {"Y": {"anions_around": 7.667, "median_bond_angstrom": 2.337}, "Zr": {"anions_around": 6.833, "median_bond_angstrom": 2.15}}, "largest_force_left_ev_angstrom": 0.05, "structure_from_learned_potential": {"lattice_angstrom": [[10.3, 0.0, 0.0], [0.0, 10.3, 0.0], [0.0, 0.0, 10.3]], "sites_fractional": [["O", 0.2699, 0.7419, 0.679], ["O", 0.3618, 0.9902, 0.6543], ["Zr", 0.6859, 0.6014, 0.8603], ["O", 0.6183, 0.3043, 0.1288], ["Zr", 0.2945, 0.2017, 0.8681], ["O", 0.8827, 0.8685, 0.0126], ["Zr", 0.713, 0.8167, 0.138], ["O", 0.155, 0.7429, 0.9218], ["O", 0.3416, 0.5007, 0.555], ["Zr", 0.7813, 0.9612, 0.4328], ["O", 0.9191, 0.1064, 0.1885], ["O", 0.6471, 0.9693, 0.2591], ["Zr", 0.139, 0.3815, 0.5867], ["O", 0.8508, 0.3315, 0.2791], ["Y", 0.504, 0.8185, 0.6937], ["O", 0.4839, 0.6077, 0.7702], ["O", 0.8257, 0.6422, 0.1326], ["O", 0.6659, 0.49, 0.335], ["O", 0.6533, 0.7848, 0.9532], ["O", 0.389, 0.4129, 0.2471], ["O", 0.8253, 0.9655, 0.623], ["O", 0.3344, 0.6124, 0.0557], ["O", 0.5707, 0.7306, 0.2517], ["O", 0.9829, 0.0361, 0.4459], ["O", 0.1464, 0.318, 0.2143], ["Y", 0.5606, 0.1202, 0.5899], ["Zr", 0.2885, 0.6145, 0.8454], ["Zr", 0.766, 0.3673, 0.4824], ["Zr", 0.4657, 0.408, 0.6993], ["O", 0.1247, 0.5349, 0.7361], ["O", 0.7256, 0.1484, 0.4077], ["O", 0.2828, 0.2905, 0.687], ["Y", 0.3277, 0.1832, 0.2379], ["O", 0.1626, 0.0604, 0.2897], ["O", 0.8848, 0.0948, 0.8387], ["O", 0.4645, 0.7122, 0.4949], ["Zr", 0.9326, 0.1341, 0.6434], ["Zr", 0.2368, 0.6747, 0.4936], ["Zr", 0.1859, 0.8975, 0.7711], ["O", 0.3774, 0.817, 0.8812], ["Zr", 0.7834, 0.9106, 0.8293], ["Y", 0.0168, 0.0572, 0.0087], ["O", 0.2635, 0.87, 0.4173], ["O", 0.8671, 0.8474, 0.2948], ["O", 0.2263, 0.0155, 0.9274], ["O", 0.3233, 0.6384, 0.315], ["O", 0.8318, 0.5164, 0.5693], ["O", 0.3881, 0.2327, 0.0389], ["Y", 0.9394, 0.6722, 0.6621], ["O", 0.6407, 0.4202, 0.8034], ["O", 0.5983, 0.9193, 0.5059], ["Zr", 0.023, 0.2139, 0.3251], ["O", 0.0789, 0.6817, 0.2328], ["O", 0.0847, 0.5175, 0.0425], ["Zr", 0.4517, 0.4264, 0.0594], ["O", 0.3486, 0.4233, 0.884], ["O", 0.5573, 0.3691, 0.5257], ["O", 0.1123, 0.8824, 0.1186], ["O", 0.124, 0.063, 0.6711], ["O", 0.7496, 0.2294, 0.6483], ["O", 0.3904, 0.9448, 0.1793], ["O", 0.8892, 0.5903, 0.8719], ["O", 0.1277, 0.5077, 0.4256], ["Zr", 0.3029, 0.8274, 0.0574], ["O", 0.8419, 0.3486, 0.996], ["Zr", 0.245, 0.0561, 0.5059], ["O", 0.6104, 0.5364, 0.0388], ["Zr", 0.4737, 0.871, 0.352], ["O", 0.199, 0.2399, 0.4514], ["Zr", 0.0013, 0.4067, 0.8981], ["O", 0.0549, 0.7606, 0.4971], ["O", 0.9939, 0.8538, 0.7758], ["O", 0.4213, 0.0913, 0.4128], ["O", 0.12, 0.2494, 0.9468], ["Zr", 0.1867, 0.5136, 0.2275], ["Zr", 0.0011, 0.7086, 0.0491], ["Zr", 0.7242, 0.1481, 0.1915], ["Zr", 0.0638, 0.876, 0.321], ["O", 0.0067, 0.3123, 0.7271], ["Y", 0.6935, 0.2156, 0.8683], ["O", 0.6208, 0.9987, 0.7693], ["O", 0.4915, 0.2218, 0.7783], ["O", 0.9609, 0.2864, 0.4998], ["O", 0.7088, 0.0583, 0.0244], ["Zr", 0.4851, 0.5391, 0.3945], ["O", 0.73, 0.7408, 0.72], ["Zr", 0.7588, 0.4588, 0.158]]}, "structure_after_r2scan": {"lattice_angstrom": [[10.234, -0.097, 0.163], [-0.097, 10.36, 0.127], [0.163, 0.127, 10.3]], "sites_fractional": [["O", 0.2639, 0.74, 0.6767], ["O", 0.3585, 0.9853, 0.6471], ["Zr", 0.6743, 0.6025, 0.8644], ["O", 0.6159, 0.3029, 0.1384], ["Zr", 0.2915, 0.2019, 0.8724], ["O", 0.8823, 0.867, 0.0125], ["Zr", 0.7152, 0.8146, 0.1417], ["O", 0.1491, 0.7439, 0.9204], ["O", 0.335, 0.5012, 0.5585], ["Zr", 0.7845, 0.962, 0.4311], ["O", 0.9222, 0.107, 0.1931], ["O", 0.6537, 0.9662, 0.2622], ["Zr", 0.1416, 0.3826, 0.5836], ["O", 0.8596, 0.3337, 0.2774], ["Y", 0.5028, 0.8165, 0.6889], ["O", 0.482, 0.6053, 0.767], ["O", 0.8288, 0.6445, 0.1439], ["O", 0.6745, 0.4864, 0.333], ["O", 0.6559, 0.781, 0.9567], ["O", 0.3981, 0.4263, 0.2389], ["O", 0.822, 0.9696, 0.6211], ["O", 0.3298, 0.6108, 0.0494], ["O", 0.5817, 0.7227, 0.2706], ["O", 0.9903, 0.0371, 0.4441], ["O", 0.1563, 0.3262, 0.213], ["Y", 0.5627, 0.1179, 0.5896], ["Zr", 0.2806, 0.614, 0.8427], ["Zr", 0.7686, 0.3685, 0.4805], ["Zr", 0.4563, 0.4047, 0.6977], ["O", 0.1166, 0.5333, 0.7405], ["O", 0.7273, 0.1487, 0.4093], ["O", 0.2788, 0.2907, 0.6895], ["Y", 0.3401, 0.2061, 0.2447], ["O", 0.1754, 0.0681, 0.2854], ["O", 0.8817, 0.0901, 0.8365], ["O", 0.459, 0.7146, 0.4954], ["Zr", 0.9318, 0.1355, 0.6429], ["Zr", 0.2374, 0.674, 0.4899], ["Zr", 0.1845, 0.8967, 0.7666], ["O", 0.3761, 0.8149, 0.8746], ["Zr", 0.7829, 0.9067, 0.8266], ["Y", 0.0099, 0.0576, 0.0073], ["O", 0.2635, 0.873, 0.4145], ["O", 0.8734, 0.848, 0.2964], ["O", 0.2242, 0.0135, 0.9215], ["O", 0.3306, 0.6482, 0.3097], ["O", 0.8285, 0.5132, 0.5726], ["O", 0.3916, 0.233, 0.0366], ["Y", 0.9359, 0.6685, 0.6629], ["O", 0.5988, 0.4119, 0.857], ["O", 0.5991, 0.9189, 0.5071], ["Zr", 0.0288, 0.2167, 0.3214], ["O", 0.0956, 0.6892, 0.2309], ["O", 0.0715, 0.5196, 0.0464], ["Zr", 0.4627, 0.4269, 0.0396], ["O", 0.3339, 0.4226, 0.8829], ["O", 0.5599, 0.372, 0.5315], ["O", 0.1102, 0.8909, 0.1177], ["O", 0.1213, 0.062, 0.668], ["O", 0.7472, 0.2336, 0.6526], ["O", 0.4076, 0.9209, 0.1712], ["O", 0.87, 0.5722, 0.8679], ["O", 0.1324, 0.5087, 0.4212], ["Zr", 0.3011, 0.828, 0.0518], ["O", 0.8395, 0.3343, 0.9984], ["Zr", 0.2446, 0.0573, 0.5011], ["O", 0.6148, 0.5485, 0.0562], ["Zr", 0.4737, 0.8727, 0.3533], ["O", 0.2062, 0.2432, 0.4501], ["Zr", 0.9997, 0.4049, 0.8973], ["O", 0.0545, 0.7575, 0.4941], ["O", 0.9886, 0.8488, 0.7703], ["O", 0.427, 0.0899, 0.407], ["O", 0.1138, 0.2468, 0.9501], ["Zr", 0.198, 0.5205, 0.2194], ["Zr", 0.0022, 0.7126, 0.0601], ["Zr", 0.7268, 0.151, 0.1926], ["Zr", 0.0701, 0.882, 0.3201], ["O", 0.0062, 0.3099, 0.7273], ["Y", 0.6834, 0.206, 0.8703], ["O", 0.6186, 0.9961, 0.7727], ["O", 0.4848, 0.2156, 0.771], ["O", 0.9644, 0.2871, 0.4973], ["O", 0.709, 0.0588, 0.0304], ["Zr", 0.4948, 0.5527, 0.3811], ["O", 0.7269, 0.7401, 0.7195], ["Zr", 0.7657, 0.4564, 0.1549]]}, "run_times": ["r²SCAN and HSE06 on the channel's crystal in our DFT code (8 atoms): 44 s on 16 vCPUs (Intel Xeon).", "melt, quench and vibrations of the glass with PET-MAD, 6 runs (87 atoms): 726 to 2,023 s each on 4 vCPUs (AMD EPYC, Intel Xeon).", "r²SCAN relaxation of the glass in our DFT code, 6 runs (87 atoms): 100 to 357 s each on 16 vCPUs (AMD EPYC, Intel Xeon).", "levels of the glass in our DFT code, once with HSE06 and twice with dielectric-dependent PBE0, 6 runs (87 atoms): 132 to 382 s each on 16 vCPUs (AMD EPYC).", "melt and quench of the insulator on the channel with PET-MAD, 10 runs (220 atoms): 505 to 1,311 s each on 16 vCPUs (AMD EPYC, Intel Xeon).", "r²SCAN relaxation of the stack in our DFT code, 10 runs (220 atoms): 168 to 825 s each on 16 vCPUs (AMD EPYC, Intel Xeon)."]}